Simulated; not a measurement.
{"formula": "YBiO3", "space_group": "C2/m", "property": "Seebeck coefficient against doping and temperature", "of": {"carriers": "electrons"}, "method": {"name": "Boltzmann equation at a constant relaxation time, on HSE06's bands with spin–orbit coupling, as our own script fitted them to its levels and r²SCAN's", "program": "The DFT code and BoltzTraP2 26.3.1", "known_error": "In our only tests with gaps over 1 eV in r²SCAN, on three oxides and TiCoSb, whose gaps reach 2.2 eV, it fell short of all 14 measured coefficients, typically by a third."}, "notes": ["BoltzTraP2 interpolated the bands from 370 k-points that symmetry leaves distinct, and misses further points near the edges by about 1 meV.", "Each mass is that of one parabolic band with as many electrons and the same conductivity or Seebeck coefficient.", "The values without an axis are for grains of all orientations side by side. In so low a symmetry the axes are the conductivity's principal ones, which are found anew at each doping and temperature.", "While one sign of carrier conducts, the coefficient depends on how the relaxation time changes with energy, and not on its length. The second set of values has scattering in proportion to the density of states, which in doped crystals missed measurements by more, nearly always falling short, and sometimes had the wrong sign.", "The highest power factor is sought among the dopings of 10¹⁷ to 10²¹ per cm³ that give the coefficient the carriers' own sign, and leave the Fermi level within 0.5 eV of the gap.", "Doping only moves the Fermi level in the static crystal's bands, which is crude at 10²¹ per cm³. Phonon drag and polarons are left out, and whether the crystal can be so doped or so heated isn't calculated.", "The remaining notes are on the crystal's structure and ground state.", "With spin–orbit coupling a gap in r²SCAN is usually too narrow, so it needn't be nearer the real one than the gap without."], "caution": "The crystal's structure or ground state is in some doubt; see the notes after the results.", "values": {"net_doping_per_cm3": [1e+18, 1e+19, 1e+20, 1e+21], "seebeck_coefficient_microvolt_per_K": {"300 K": [-540, -343, -160, -47], "600 K": [-631, -433, -241, -92], "900 K": [-690, -492, -297, -129]}, "seebeck_coefficient_with_scattering_by_density_of_states_microvolt_per_K": {"300 K": [-481, -286, -112, -14], "600 K": [-572, -374, -184, -44], "900 K": [-626, -428, -234, -74]}, "seebeck_coefficient_by_axis_microvolt_per_K": {"best conducting": {"300 K": [-543, -346, -163, -47], "600 K": [-635, -437, -244, -88], "900 K": [-688, -490, -294, -120]}, "second": {"300 K": [-542, -345, -161, -31], "600 K": [-624, -426, -232, -73], "900 K": [-674, -476, -281, -111]}, "third": {"300 K": [-521, -324, -140, -90], "600 K": [-636, -439, -254, -151], "900 K": [-734, -536, -346, -191]}}, "conductivity_over_relaxation_time_1e18_per_ohm_m_s": {"300 K": [0.035, 0.35, 3.3, 23], "600 K": [0.03, 0.3, 2.9, 23], "900 K": [0.026, 0.26, 2.6, 22]}, "conductivity_over_relaxation_time_by_axis_1e18_per_ohm_m_s": {"best conducting": {"300 K": [0.054, 0.54, 5.3, 40], "600 K": [0.048, 0.48, 4.7, 38], "900 K": [0.043, 0.42, 4.2, 35]}, "second": {"300 K": [0.037, 0.37, 3.6, 22], "600 K": [0.031, 0.31, 3.0, 21], "900 K": [0.026, 0.26, 2.5, 19]}, "third": {"300 K": [0.013, 0.13, 1.2, 7.8], "600 K": [0.01, 0.1, 0.99, 9.6], "900 K": [0.01, 0.1, 1.0, 11]}}, "fermi_level_above_the_conduction_band_bottom_eV": {"300 K": [-0.1, -0.04, 0.04, 0.21], "600 K": [-0.25, -0.13, 0.0, 0.2], "900 K": [-0.44, -0.26, -0.07, 0.17]}, "conductivity_mass_in_electron_masses": {"300 K": [0.81, 0.81, 0.84, 1.2], "600 K": [0.94, 0.94, 0.97, 1.2], "900 K": [1.1, 1.1, 1.1, 1.3]}, "seebeck_mass_in_electron_masses": {"300 K": [1.4, 1.4, 1.4, 1.6], "600 K": [1.5, 1.5, 1.5, 1.6], "900 K": [1.5, 1.5, 1.5, 1.7]}, "highest_power_factor_over_relaxation_time_1e10_W_per_m_K2_s": {"300 K": 8.6, "600 K": 21, "900 K": 36}, "doping_at_that_power_factor_per_cm3": {"300 K": 1e+20, "600 K": 4e+20, "900 K": 8e+20}, "seebeck_coefficient_at_that_power_factor_microvolt_per_K": {"300 K": -149, "600 K": -147, "900 K": -141}, "gap_of_these_bands_eV": 3.1}, "structure": {"cell": {"a": 12.012, "b": 4.039, "c": 6.728, "beta": 97.13}, "sites": [["Y", "4i", 0.1298, 0, 0.4111], ["Bi", "4i", 0.3681, 0, 0.1423], ["O", "4i", 0.052, 0, 0.7092], ["O", "4i", 0.1894, 0, 0.1058], ["O", "4i", 0.3304, 0, 0.466]], "relaxed_in": "r²SCAN", "starting_structure": "a calculated one from the Alexandria database"}, "ground_state": {"method": "r²SCAN", "program": "dft", "energy_above_hull_meV_per_atom": 74, "magnetic_order": "none"}, "notes_on_the_results": {"notes": ["The bands are r²SCAN's, corrected by a fit to HSE06's own levels at 48 k-points. Near the edges the fit misses a point that is left out of it by about 3 meV, on average.", "The bands have a gap of 3.10 eV, against a gap of 2.48 eV in r²SCAN with spin–orbit coupling.", "Within 0.3 eV of their bottom, the conduction bands have minima at a point near k = (0.56, 0, 0.43) (2 valleys) and at the zone-boundary point k = (1, 0, −0.5) (one valley, 0.26 eV higher). Here k is in the reciprocal axes of the conventional cell. Valleys with a barrier of under 15 meV between them count as one.", "The remaining notes are on the crystal's structure and ground state.", "Another structure of this formula, one built by analogy in space group C2/c, lies 23 meV per atom below the crystal.", "Without spin–orbit coupling, a wide gap in r²SCAN of an oxide of Bi is typically within about 10% of the measured edge of absorption."]}, "run_times": {"this_property": ["r²SCAN+SOC single point with band energies, 6 runs (10 atoms, 60 k-points): from 9 s (bands at 22 k-points) to 27 s (bands at 80 k-points) on 16 vCPUs, summing to 89 s.", "Gaussian-process model of a hybrid's correction to the bands, 3 runs: 1 to 2 s each on 4 vCPUs (AMD EPYC), summing to 5 s.", "HSE06+SOC single point with band energies, 2 runs (10 atoms, 30 k-points, light settings): 61 s (bands at 20 k-points) and 2.3 min (bands at 16 k-points) on 16 vCPUs (Intel Xeon).", "BoltzTraP2, band interpolation and Boltzmann transport (10 atoms, 4 bands, 370 irreducible k-points): 6 s on 4 vCPUs (AMD EPYC).", "BoltzTraP2, band interpolation and search for valleys (10 atoms, 4 bands, 370 irreducible k-points): 4 s on 4 vCPUs (AMD EPYC).", "Together these used 77 vCPU-minutes."]}}